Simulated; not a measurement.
{"formula": "Ca2VO3(AsO4)", "space_group": "Cm", "property": "orbital make-up of the electronic states", "method": {"name": "r²SCAN, with Löwdin's projections of the states", "program": "our DFT code", "known_error": "In our tests on 61 crystals, our DFT code and VASP agreed within 0.05 eV on a centre and 1 point on a share nine times in ten, but another choice of orbitals often changes a share by 10 to 60% of itself, and typically moves a centre by 0.1 eV, or by 0.3 for an early metal's d and 0.7 for a metal's p."}, "notes": ["Our DFT code projects the states on free atoms' orbitals, made orthogonal by Löwdin's method, and our own script averages over energy, so counts and shares are approximate.", "A shell's centre is the mean energy of the middle 80% of its filled states, over all its element's atoms, and its marks are the means around their 10% and 90% points. Its count includes its share of the bonds, so a formally empty shell has one too.", "What a shell has below the lowest energy that is counted, as in the 2s bands of N, O and F, is left out, so its count can be short.", "Energies are from the valence-band top, and states are counted down to −12 eV, or −17 for As 4s. A shell may have gaps between its marks, so its centre is a mean and needn't be a level. Weight in a distant band can pull a mark far out, and the centre too.", "The shares of the highest filled and the lowest empty state are means over any states that are degenerate with them. Those within 0.3 eV can differ, since a flatter band nearby can outweigh that state.", "The rest of the states lies in shells that aren't named, such as most elements' outer s, or in no orbital, as between the atoms. Most metals' empty p shells aren't projected on, so their neighbours' counts and shares take in part of that weight.", "The empty d shell of Ca is projected on for the shares, and not for the counts.", "The d shell of Ca is wide enough to take in part of the neighbours' states, so its weight in the filled states can be too high.", "The remaining notes are on the crystal's structure and ground state.", "In our tests on thirteen oxides of pentavalent V, the gap in r²SCAN was from 13% narrower than the measured one to 30% wider, and more often wider."], "values": {"filled_shells": {"V 3d": {"electrons_per_atom": 2.9, "centre_eV": -2.83, "lower_mark_eV": -3.9, "upper_mark_eV": -2.0}, "As 4s": {"electrons_per_atom": 0.5, "centre_eV": -7.99, "lower_mark_eV": -8.0, "upper_mark_eV": -6.9}, "As 4p": {"electrons_per_atom": 1.1, "centre_eV": -4.29, "lower_mark_eV": -5.1, "upper_mark_eV": -2.3}, "O 2p": {"electrons_per_atom": 5.0, "centre_eV": -1.77, "lower_mark_eV": -4.3, "upper_mark_eV": -0.3}}, "shares_within_0.3_eV_of_the_valence_band_top_percent": {"O 2p": 97, "Ca 3d": 2, "the rest": 1}, "shares_within_0.3_eV_of_the_conduction_band_bottom_percent": {"V 3d": 68, "O 2p": 25, "Ca 3d": 3, "As 4p": 1, "the rest": 3}, "shares_of_the_highest_filled_state_percent": {"O 2p": 98, "the rest": 1}, "shares_of_the_lowest_empty_state_percent": {"V 3d": 70, "O 2p": 22, "Ca 3d": 3, "As 4p": 1, "the rest": 5}}, "structure": {"cell": {"a": 7.16, "b": 9.282, "c": 4.926, "beta": 101.98}, "sites": [["Ca", "4b", 0, 0.1941, 0], ["V", "2a", 0.281, 0, 0.5876], ["As", "2a", 0.731, 0, 0.408], ["O", "2a", 0.1169, 0, 0.2874], ["O", "2a", 0.5083, 0, 0.4936], ["O", "2a", 0.8846, 0, 0.713], ["O", "4b", 0.2392, 0.3496, 0.2229], ["O", "4b", 0.2633, 0.1491, 0.777]], "relaxed_in": "r²SCAN", "starting_structure": "a calculated one from the Open Quantum Materials Database"}, "ground_state": {"method": "r²SCAN", "program": "our DFT code", "energy_above_hull_meV_per_atom": 0, "magnetic_order": "none"}, "run_times": {"this_property": ["Our DFT code, r²SCAN single point with density of states, 2 runs (11 atoms, 5×5×5 k-mesh, 1,200-point k-mesh for the density of states): 32 to 38 s each on 16 vCPUs (AMD EPYC).", "Of these, the runs added for the analysis of the shells (methods run: r²SCAN) used 10 vCPU-minutes.", "Of these, the runs added for the analysis of the band edges (methods run: r²SCAN) used 8.5 vCPU-minutes.", "A calculation may also rest on runs that weren't added for it."]}}